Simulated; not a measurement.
{"formula": "B5H9", "space_group": "I4mm", "property": "spin–orbit splittings at the band edges", "method": {"name": "r²SCAN with spin–orbit coupling", "program": "dft", "known_error": "In our tests on 11 semiconductors with no atom heavier than tellurium, r²SCAN's split-off energies were typically 5% under the measured ones (in Carrier and Wei, arXiv:cond-mat/0403409), while its gaps are usually too narrow, and its spin splittings have had only one test against measurement (Sakano et al., arXiv:1205.3005)."}, "notes": ["The bands, and so the gap, were made self-consistent with spin–orbit coupling, with no atom moved.", "Coordinates of k are in the reciprocal axes of the conventional cell.", "The remaining notes are on the crystal's structure and ground state.", "In a crystal of molecules, the gap in r²SCAN+rVV10 was typically 35 to 45% narrower than by G₀W₀ in our tests."], "structure": {"cell": {"a": 7.02, "c": 5.179}, "sites": [["B", "2a", 0, 0, 0], ["B", "8d", 0.1799, 0, 0.2167], ["H", "2a", 0, 0, 0.7717], ["H", "8c", 0.1359, 0.1359, 0.3901], ["H", "8d", 0.3472, 0, 0.1902]], "relaxed_in": "r²SCAN+rVV10", "starting_structure": "a measured one from the Crystallography Open Database"}, "values": {"r²SCAN_gap_without_the_coupling_eV": 5.92, "r²SCAN_gap_with_the_coupling_eV": 5.92, "valence_top_at": "zone-boundary point k = (1, 0, 0)", "conduction_bottom_at": "Γ", "valence_spin_splitting_meV": 0, "conduction_spin_splitting_meV": 0, "conduction_spin_splitting_coefficient_α_eV_Å": "under 0.05"}, "ground_state": {"method": "r²SCAN+rVV10", "program": "dft", "energy_above_hull_meV_per_atom": 33, "magnetic_order": "none"}, "notes_on_the_results": {"notes": ["Without the coupling, neither edge is a threefold level that lies clear of the other bands, so no split-off energy is given.", "Spins at the valence edge: the band's two branches lie within 1 meV of each other. At the zone-boundary point k = (1, 0, 0) the level is fourfold, or nearly, so no one linear coefficient describes it.", "Spins at the conduction edge: the band's two branches lie within 1 meV of each other. Near Γ they have no splitting that is linear in k, or one with a coefficient under 0.05 eV Å.", "The remaining notes are on the crystal's structure and ground state.", "Its volume ends 7% smaller than in the measured structure from which it began. The calculation leaves out thermal and zero-point expansion."]}, "run_times": {"this_property": ["r²SCAN single point, 2 runs (14 atoms): 6 s (96 k-points) and 8 s (7×7×7 k-mesh) on 4 vCPUs (AMD EPYC).", "r²SCAN single point with band energies, 2 runs (14 atoms, 96 k-points): 6 s (bands at 6 k-points) and 10 s (bands at 60 k-points) on 4 vCPUs (AMD EPYC).", "r²SCAN+SOC single point with band energies (14 atoms, 96 k-points, with a search for the band edges over many further k-points): 10 s on 16 vCPUs (AMD EPYC).", "Together these used 4.7 vCPU-minutes."]}}